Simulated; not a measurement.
{"formula": "C18H14ClNO3", "space_group": "P2_1", "property": "electric field gradients and quadrupole couplings", "method": {"name": "r²SCAN+rVV10", "program": "dft", "known_error": "In our tests on 74 crystals, 83 quadrupole couplings of various elements lay typically 10% from the measured ones, and within 25% four times in five, though small ones can be far off."}, "notes": ["The gradients are for atoms at rest. Vzz is the tensor's principal value of largest size. A coupling is the size of eQVzz/h, for the isotope's tabulated quadrupole moment Q (Stone, IAEA, INDC(NDS)-0833, 2021). A site's number counts its element's sites in the structure's order.", "Our tests had no ²H, and no ¹⁴N in a molecule. Where water or a CH₃, NH₃ or NH₄ group turns, a measured coupling is an average, and can be far smaller.", "The remaining notes are on the crystal's structure and ground state.", "In a crystal of molecules, the gap in r²SCAN+rVV10 was typically 35 to 45% narrower than by G₀W₀ in our tests."], "caution": "Some of these results are doubtful; see the notes after them.", "values": {"sites": {"C1": {"Vzz_1e21_V_per_m2": 2.99, "asymmetry": 0.12}, "C2": {"Vzz_1e21_V_per_m2": 3.02, "asymmetry": 0.09}, "C3": {"Vzz_1e21_V_per_m2": 2.77, "asymmetry": 0.26}, "C4": {"Vzz_1e21_V_per_m2": 2.43, "asymmetry": 0.61}, "C5": {"Vzz_1e21_V_per_m2": 3.1, "asymmetry": 0.08}, "C6": {"Vzz_1e21_V_per_m2": 3.41, "asymmetry": 0.12}, "C7": {"Vzz_1e21_V_per_m2": 3.07, "asymmetry": 0.09}, "C8": {"Vzz_1e21_V_per_m2": 3.14, "asymmetry": 0.65}, "C9": {"Vzz_1e21_V_per_m2": 1.83, "asymmetry": 0.28}, "C10": {"Vzz_1e21_V_per_m2": 1.4, "asymmetry": 0.87}, "C11": {"Vzz_1e21_V_per_m2": -2.99, "asymmetry": 0.24}, "C12": {"Vzz_1e21_V_per_m2": 0.92, "asymmetry": 0.87}, "C13": {"Vzz_1e21_V_per_m2": 3.67, "asymmetry": 0.15}, "C14": {"Vzz_1e21_V_per_m2": 3.27, "asymmetry": 0.07}, "C15": {"Vzz_1e21_V_per_m2": 1.04, "asymmetry": 0.72}, "C16": {"Vzz_1e21_V_per_m2": 1.99, "asymmetry": 0.42}, "C17": {"Vzz_1e21_V_per_m2": -3.42, "asymmetry": 0.56}, "C18": {"Vzz_1e21_V_per_m2": -4.01, "asymmetry": 0.8}, "H1": {"Vzz_1e21_V_per_m2": 2.74, "asymmetry": 0.08, "isotope": "2H", "quadrupole_coupling_size_MHz": 0.189, "highest_NQR_line_MHz": 0.145}, "H2": {"Vzz_1e21_V_per_m2": 2.89, "asymmetry": 0.08, "isotope": "2H", "quadrupole_coupling_size_MHz": 0.2, "highest_NQR_line_MHz": 0.154}, "H3": {"Vzz_1e21_V_per_m2": 2.81, "asymmetry": 0.06, "isotope": "2H", "quadrupole_coupling_size_MHz": 0.195, "highest_NQR_line_MHz": 0.149}, "H4": {"Vzz_1e21_V_per_m2": 2.76, "asymmetry": 0.07, "isotope": "2H", "quadrupole_coupling_size_MHz": 0.191, "highest_NQR_line_MHz": 0.147}, "H5": {"Vzz_1e21_V_per_m2": 2.89, "asymmetry": 0.05, "isotope": "2H", "quadrupole_coupling_size_MHz": 0.2, "highest_NQR_line_MHz": 0.153}, "H6": {"Vzz_1e21_V_per_m2": 2.73, "asymmetry": 0.06, "isotope": "2H", "quadrupole_coupling_size_MHz": 0.188, "highest_NQR_line_MHz": 0.144}, "H7": {"Vzz_1e21_V_per_m2": 2.89, "asymmetry": 0.04, "isotope": "2H", "quadrupole_coupling_size_MHz": 0.199, "highest_NQR_line_MHz": 0.152}, "H8": {"Vzz_1e21_V_per_m2": 2.91, "asymmetry": 0.08, "isotope": "2H", "quadrupole_coupling_size_MHz": 0.201, "highest_NQR_line_MHz": 0.155}, "H9": {"Vzz_1e21_V_per_m2": 2.73, "asymmetry": 0.04, "isotope": "2H", "quadrupole_coupling_size_MHz": 0.189, "highest_NQR_line_MHz": 0.143}, "H10": {"Vzz_1e21_V_per_m2": 2.87, "asymmetry": 0.04, "isotope": "2H", "quadrupole_coupling_size_MHz": 0.199, "highest_NQR_line_MHz": 0.151}, "H11": {"Vzz_1e21_V_per_m2": 2.61, "asymmetry": 0.02, "isotope": "2H", "quadrupole_coupling_size_MHz": 0.18, "highest_NQR_line_MHz": 0.136}, "H12": {"Vzz_1e21_V_per_m2": 2.86, "asymmetry": 0.06, "isotope": "2H", "quadrupole_coupling_size_MHz": 0.197, "highest_NQR_line_MHz": 0.151}, "H13": {"Vzz_1e21_V_per_m2": 2.82, "asymmetry": 0.04, "isotope": "2H", "quadrupole_coupling_size_MHz": 0.195, "highest_NQR_line_MHz": 0.148}, "H14": {"Vzz_1e21_V_per_m2": 2.87, "asymmetry": 0.08, "isotope": "2H", "quadrupole_coupling_size_MHz": 0.198, "highest_NQR_line_MHz": 0.152}, "O1": {"Vzz_1e21_V_per_m2": -14.1, "asymmetry": 0.13, "isotope": "17O", "quadrupole_coupling_size_MHz": 8.73, "highest_NQR_line_MHz": 2.61}, "O2": {"Vzz_1e21_V_per_m2": -14.4, "asymmetry": 0.02, "isotope": "17O", "quadrupole_coupling_size_MHz": 8.92, "highest_NQR_line_MHz": 2.67}, "O3": {"Vzz_1e21_V_per_m2": 15.4, "asymmetry": 0.5, "isotope": "17O", "quadrupole_coupling_size_MHz": 9.56, "highest_NQR_line_MHz": 2.75}, "N": {"Vzz_1e21_V_per_m2": -7.49, "asymmetry": 0.11, "isotope": "14N", "quadrupole_coupling_size_MHz": 3.7, "highest_NQR_line_MHz": 2.88}, "Cl": {"Vzz_1e21_V_per_m2": 35.4, "asymmetry": 0.15, "Vzz_axis": "towards a neighbouring C", "isotope": "35Cl", "quadrupole_coupling_size_MHz": 70.0, "highest_NQR_line_MHz": 35.1}}}, "structure": {"cell": {"a": 9.716, "b": 6.52, "c": 11.395, "beta": 93.08}, "sites": [["C", "2a", 0.0142, -0.0158, 0.3766], ["C", "2a", 0.0299, 0.3405, 0.3241], ["C", "2a", 0.1129, 0.8563, 0.6771], ["C", "2a", 0.0951, 0.1541, 0.351], ["C", "2a", 0.1285, 0.5, 0.6256], ["C", "2a", 0.1114, 0.8637, -0.0244], ["C", "2a", 0.1926, 0.686, 0.6527], ["C", "2a", 0.2273, 0.9089, 0.1736], ["C", "2a", 0.2448, 0.2804, 0.9386], ["C", "2a", 0.2502, 0.1448, 0.3543], ["C", "2a", 0.2495, 0.1708, 0.0428], ["C", "2a", 0.3196, -0.0052, 0.4413], ["C", "2a", 0.3145, 0.0781, 0.2374], ["C", "2a", 0.3249, 0.4579, 0.9355], ["C", "2a", 0.3273, 0.2349, 0.1431], ["C", "2a", 0.4047, 0.5243, 0.033], ["C", "2a", 0.4049, 0.4114, 0.1372], ["C", "2a", 0.455, 0.9493, 0.3903], ["H", "2a", 0.0169, 0.9418, 0.9446], ["H", "2a", 0.0617, 0.8383, 0.3994], ["H", "2a", 0.0861, 0.7173, 0.0146], ["H", "2a", 0.0917, 0.4739, 0.3052], ["H", "2a", 0.1621, 1.0029, 0.6962], ["H", "2a", 0.1744, 0.8372, 0.9007], ["H", "2a", 0.1909, 0.3688, 0.6043], ["H", "2a", 0.1837, 0.2299, 0.8616], ["H", "2a", 0.2645, 0.8492, 0.4455], ["H", "2a", 0.3038, 0.6974, 0.653], ["H", "2a", 0.2909, 0.298, 0.3743], ["H", "2a", 0.3264, 0.5443, 0.8544], ["H", "2a", 0.3351, 0.0567, 0.5296], ["H", "2a", 0.4662, 0.6624, 0.0297], ["O", "2a", 0.1988, 0.7427, 0.2136], ["O", "2a", 0.441, 0.3806, 0.5631], ["O", "2a", 0.448, 0.996, 0.2736], ["N", "2a", 0.1872, 0.9822, 0.0644], ["Cl", "2a", 0.4947, 0.9934, 0.742]], "relaxed_in": "r²SCAN+rVV10", "starting_structure": "a measured one from the Crystallography Open Database"}, "ground_state": {"method": "r²SCAN+rVV10", "program": "dft", "energy_above_hull_meV_per_atom": 234, "magnetic_order": "none"}, "notes_on_the_results": {"notes": ["By Löwdin's projections, Cl's p orbital along the axis of Vzz holds 1.27 electrons, and the two across it 1.93 each on average. These counts move charge from anions to cations, so they compare only between sites with like neighbours, and to about 0.03 electron. In our tests such counts followed large changes of a gradient, but not always those of about 10%.", "Where the asymmetry is near 1, Vzz's sign and axis say little.", "The remaining notes are on the crystal's structure and ground state.", "Its volume ends 8% smaller than in the measured structure from which it began. The calculation leaves out thermal and zero-point expansion."]}, "run_times": {"this_property": ["r²SCAN+rVV10 single point with electric field gradients (74 atoms, 60 k-points): 42 s on 16 vCPUs (Intel Xeon).", "r²SCAN+rVV10 single point (74 atoms, 60 k-points): 68 s on 16 vCPUs (Intel Xeon).", "Together these used 29 vCPU-minutes."]}}